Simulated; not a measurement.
{"formula": "Ag6Br5F", "space_group": "P3m1", "property": "band gap", "method": {"name": "HSE06, without phonons or spin–orbit coupling, but for the values that name the coupling", "program": "dft", "known_error": "In our tests on 80 compounds of Cu or Ag, HSE06 missed the measured gap by 0.35 eV on average, and was usually too narrow."}, "caution": "The crystal's structure or ground state is in some doubt; see the notes after the results.", "values": {"band_gap_eV": 1.75, "gap_type": "direct", "valence_top_at": "Γ", "conduction_bottom_at": "Γ", "least_direct_gap_eV": 1.75, "band_gap_with_spin_orbit_eV": 1.7}, "structure": {"cell": {"a": 4.275, "c": 19.104}, "sites": [["Ag", "1a", 0, 0, 0], ["Ag", "1a", 0, 0, 0.2912], ["Ag", "1a", 0, 0, 0.6446], ["Ag", "1b", "1/3", "2/3", 0.0876], ["Ag", "1b", "1/3", "2/3", 0.7299], ["Ag", "1c", "2/3", "1/3", 0.3866], ["Br", "1a", 0, 0, 0.147], ["Br", "1a", 0, 0, 0.4368], ["Br", "1a", 0, 0, 0.791], ["Br", "1b", "1/3", "2/3", 0.5855], ["Br", "1b", "1/3", "2/3", 0.9425], ["F", "1c", "2/3", "1/3", 0.2662]], "relaxed_in": "r²SCAN+rVV10", "starting_structure": "a calculated one, made by putting other elements into a structure from the Materials Project or the Crystallography Open Database and relaxing it with the learned potential PET-OMat"}, "ground_state": {"method": "r²SCAN+rVV10", "program": "dft", "energy_above_hull_meV_per_atom": 99, "band_gap_eV": 0.8, "magnetic_order": "none"}, "notes_on_the_results": {"notes": ["The valence bands are as high at A, to within 0.01 eV.", "The gap with spin–orbit coupling is HSE06's, less the 0.05 eV that the coupling takes from the gap in r²SCAN on this structure.", "The remaining notes are on the crystal's structure and ground state.", "The crystal's relaxation moved far from the starting structure."]}, "run_times": {"this_property": ["HSE06 single point with band energies (12 atoms, 98 k-points, bands at 1 k-point): 1.9 min on 16 vCPUs (Intel Xeon).", "r²SCAN single point, 2 runs (12 atoms): 12 s (36 k-points) and 27 s (162 k-points) on 4 vCPUs (Intel Xeon).", "r²SCAN single point with band energies (12 atoms, 144 k-points, bands at 71 k-points): 12 s on 16 vCPUs (Intel Xeon).", "r²SCAN single point with band energies (12 atoms, 144 k-points, bands at 8 k-points): 27 s on 4 vCPUs (Intel Xeon).", "r²SCAN+SOC single point with band energies (12 atoms, 98 k-points, with a search for the band edges over many further k-points): 96 s on 16 vCPUs (Intel Xeon).", "Together these used 63 vCPU-minutes.", "Of these, the runs added for a study of the band edges with spin–orbit coupling (methods run: r²SCAN, r²SCAN+SOC) used 33 vCPU-minutes.", "A calculation may also rest on runs that weren't added for it."]}}